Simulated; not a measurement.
{"material": "CuPd(110) on GeO₂(100) (rutile structure)", "family": "metal films on oxides and halides", "design": {"metal": "CuPd(110)", "substrate": "r-GeO2(100)"}, "interface": "CuPd(110) on GeO₂(100) (rutile structure)", "metal_structure": "caesium chloride", "model": "A clean film on a clean face, at 0 K. It is strained to a common cell with at least six of its atoms to a layer, and never to a smaller one or a multiple of that, even where the two lattices match, so it usually meets the face at many different sites. The work of adhesion is the work to part them, or twice the metal's surface energy if that is less. The contact angle follows from it by the Young–Dupré equation.", "method": "r²SCAN+rVV10 with PAW at 450 eV, in the DFT code. The learned potential PET-MAD searched for the face's reconstruction and the film's placing, and DFT relaxed the lowest that it found, with the ceramic's lower half held and the film's outer layers rigid. There is no dipole correction. Each material's crystal and surface energy, and an insulator's band edges, were calculated once beforehand, and aren't among this design's timed runs.", "check_against_measurements": {"summary": "The work of adhesion was compared with published wetting, mostly read at second hand (Harding 1970, Ogino 1973, Li 1992, Gladkikh 2015, and others). Nearly all is of liquid drops, whose works were divided by 0.78, the median ratio of the liquids' measured tensions to the calculated surface energies. On 46 pairs, changes were 0.73 J/m² off, against 0.84 for predicting none, but changes of substrate alone were no better than predicting none, and Fe, Co and Ni on silica came out about 1 J/m² too low. So the least change is supported only for a change of metal. A single contact angle, fitted to all pairs, does better, at 0.60. Pairs that reacted in the laboratory were left out, though some are allowed here, such as Ti on MgO. The angle was not scored, and the height and the barrier are unchecked. Three pairs that were found later, on Y₂O₃ and BaTiO₃, were missed by 0.4 to 0.6 J/m², and leave those figures nearly as they are. Only 16 of the listed crystals were compared, so the rest are unchecked, as are films of Sb, Bi and compounds.", "properties": {"work of adhesion": {"bar": "missed, with an error in a change of 0.73 J/m² where at most 0.45 was allowed, and 73% of signs right where 80% were needed", "least_change_taken_as_resolved": "0.8 J/m²"}}, "failed": {"a work of adhesion's change between two substrates": "an error in a change of 0.68 J/m², against a bar of 0.45 and 0.60 for predicting no change"}}, "warnings": ["A barrier below about 1 eV may be no barrier at all, since r²SCAN's Fermi level stops near its own conduction edge, which lies up to 0.8 eV below HSE06's.", "The film is perfectly ordered, and none of its elements is let gather at a face. Its contact angle is only formal."], "caution": "Some of these results are doubtful; see the notes after them.", "work_of_adhesion_J_per_m2": 0.75, "work_to_part_J_per_m2": 0.75, "work_to_part_before_sides_relax_J_per_m2": 0.82, "work_to_part_by_PET_MAD_J_per_m2": 0.47, "given_back_as_sides_relax_J_per_m2": {"film": 0.02, "ceramic": 0.06}, "contact_angle_degrees": 128, "metal_surface_energy_J_per_m2": 1.95, "ceramic_surface_energy_mean_of_both_faces_J_per_m2": 1.46, "first_layer_above_highest_ceramic_atom_angstrom": 2.11, "first_layer_to_nearest_ceramic_atom": {"Cu–O": {"least_angstrom": 2.11, "mean_angstrom": 2.69, "film_atoms": 6, "film_atoms_near_the_least": 2, "near_means_within_angstrom": 0.35}, "Cu–Ge": {"least_angstrom": 3.18, "mean_angstrom": 3.49, "film_atoms": 6, "film_atoms_near_the_least": 4, "near_means_within_angstrom": 0.35}, "Pd–O": {"least_angstrom": 2.35, "mean_angstrom": 2.64, "film_atoms": 6, "film_atoms_near_the_least": 4, "near_means_within_angstrom": 0.35}, "Pd–Ge": {"least_angstrom": 3.21, "mean_angstrom": 3.45, "film_atoms": 6, "film_atoms_near_the_least": 4, "near_means_within_angstrom": 0.35}}, "in_the_top_angstrom_of_a_cell_of_the_bare_face": "1 O and 1 Ge", "area_angstrom2": 75.7, "film_principal_strains": [0.0259, -0.0115], "angle_as_laid_between_film_shortest_in_plane_bond_and_face_shortest_repeat_degrees": 34.3, "k_mesh": [3, 3, 1], "electron_barrier_with_HSE06_edges_eV": -0.19, "ceramic_HSE06_gap_on_its_mesh_eV": 3.82, "barrier_range_over_the_middle_atoms_eV": 0.11, "barrier_definition": "The bulk's HSE06 conduction edge, lined up on the electrostatic potential at the slab's middle atoms, less the slab's r²SCAN+rVV10 Fermi level. The range is the span of those atoms' line-ups. That span is between single sites of a thin, relaxed slab, and isn't the mean's error. In 173 test designs the innermost atoms alone moved the mean by at most about 0.25 eV.", "bulk_HSE06_and_r2SCAN_edges_seconds_on_16_CPUs": 10, "crystals": ["CuPd is indexed in Pm-3m, with a = 2.966 Å, as DFT relaxed it. It started from the Crystallography Open Database's entry 9008813, which PET-MAD relaxed first."], "structure_relaxed_by_PET_MAD": {"cell_angstrom": [[0.0, 8.606, 0.0], [-8.795, 0.0, 0.0], [0.0, 0.0, 28.124]], "elements": ["O", "O", "O", "O", "O", "O", "Ge", "Ge", "Ge", "Ge", "Ge", "Ge", "O", "O", "O", "O", "O", "O", "O", "O", "O", "O", "O", "O", "Ge", "Ge", "Ge", "Ge", "Ge", "Ge", "O", "O", "O", "O", "O", "O", "O", "O", "O", "O", "O", "O", "Ge", "Ge", "Ge", "Ge", "Ge", "Ge", "O", "O", "O", "O", "O", "O", "O", "O", "O", "O", "O", "O", "Ge", "Ge", "Ge", "Ge", "Ge", "Ge", "O", "O", "O", "O", "O", "O", "Pd", "Pd", "Pd", "Pd", "Pd", "Pd", "Cu", "Cu", "Cu", "Cu", "Cu", "Cu", "Pd", "Pd", "Pd", "Pd", "Pd", "Pd", "Cu", "Cu", "Cu", "Cu", "Cu", "Cu", "Pd", "Pd", "Pd", "Pd", "Pd", "Pd", "Cu", "Cu", "Cu", "Cu", "Cu", "Cu", "Pd", "Pd", "Pd", "Pd", "Pd", "Pd", "Cu", "Cu", "Cu", "Cu", "Cu", "Cu"], "positions_angstrom": [[-2.808, 8.596, 5.5], [-7.205, 8.596, 5.5], [-2.808, 2.859, 5.5], [-7.205, 2.859, 5.5], [-2.808, 5.728, 5.5], [-7.205, 5.728, 5.5], [-2.289, 1.425, 6.474], [-6.687, 1.425, 6.474], [-2.289, 4.294, 6.474], [-6.687, 4.294, 6.474], [-2.289, 7.162, 6.474], [-6.687, 7.162, 6.474], [-1.214, 8.606, 7.255], [-5.612, 8.606, 7.255], [-1.214, 2.868, 7.255], [-5.612, 2.868, 7.255], [-1.214, 5.737, 7.255], [-5.612, 5.737, 7.255], [-3.49, 1.433, 7.864], [-7.887, 1.433, 7.864], [-3.49, 4.301, 7.864], [-7.887, 4.301, 7.864], [-3.49, 7.17, 7.864], [-7.887, 7.17, 7.864], [-0.013, 8.605, 8.679], [-4.41, 8.605, 8.679], [-0.013, 2.868, 8.679], [-4.41, 2.868, 8.679], [-0.013, 5.736, 8.679], [-4.41, 5.736, 8.679], [-0.854, 1.434, 9.542], [-5.252, 1.434, 9.542], [-0.854, 4.303, 9.542], [-5.252, 4.303, 9.542], [-0.854, 7.172, 9.542], [-5.252, 7.172, 9.542], [-3.07, -0.004, 10.087], [-7.469, 0.003, 10.107], [-3.071, 2.872, 10.087], [-7.47, 2.864, 10.107], [-3.071, 5.737, 10.092], [-7.467, 5.737, 10.098], [-2.184, 1.434, 10.866], [-6.58, 1.434, 10.895], [-2.182, 4.304, 10.875], [-6.581, 4.302, 10.889], [-2.182, 7.17, 10.876], [-6.581, 7.172, 10.89], [-1.264, 0.001, 11.72], [-5.663, 0.009, 11.754], [-1.264, 2.87, 11.718], [-5.663, 2.862, 11.753], [-1.261, 5.738, 11.724], [-5.66, 5.738, 11.738], [-3.369, 1.436, 12.341], [-7.784, 1.436, 12.413], [-3.363, 4.309, 12.371], [-7.771, 4.304, 12.379], [-3.363, 7.169, 12.372], [-7.772, 7.174, 12.379], [-0.072, -0.004, 13.091], [-4.409, -0.006, 13.078], [-0.072, 2.872, 13.088], [-4.409, 2.874, 13.076], [-0.048, 5.737, 13.08], [-4.451, 5.737, 13.099], [-0.709, 1.436, 14.079], [-4.891, 1.436, 14.146], [-0.643, 4.304, 14.081], [-5.002, 4.288, 14.09], [-0.643, 7.168, 14.082], [-5.002, 7.187, 14.092], [-5.72, 7.87, 16.336], [-5.717, 12.276, 16.33], [-8.612, 7.884, 16.334], [-8.615, 12.261, 16.327], [-11.569, 7.935, 16.341], [-11.567, 12.209, 16.34], [-7.162, 10.075, 16.353], [-7.174, 5.769, 16.341], [-10.057, 10.07, 16.127], [-10.155, 5.772, 16.36], [-13.084, 10.071, 16.184], [-12.977, 5.771, 16.381], [-5.67, 10.069, 18.403], [-5.712, 5.766, 18.447], [-8.67, 10.068, 18.386], [-8.626, 5.766, 18.441], [-11.558, 10.07, 18.3], [-11.561, 5.765, 18.464], [-7.167, 7.945, 18.409], [-7.167, 12.192, 18.402], [-10.098, 7.914, 18.417], [-10.096, 12.222, 18.415], [-13.029, 7.915, 18.416], [-13.031, 12.221, 18.414], [-5.7, 7.92, 20.527], [-5.7, 12.223, 20.527], [-8.632, 7.92, 20.527], [-8.632, 12.223, 20.527], [-11.563, 7.92, 20.527], [-11.563, 12.223, 20.527], [-7.166, 10.071, 20.527], [-7.166, 5.768, 20.527], [-10.097, 10.071, 20.527], [-10.097, 5.768, 20.527], [-13.029, 10.071, 20.527], [-13.029, 5.768, 20.527], [-5.7, 10.071, 22.624], [-5.7, 5.768, 22.624], [-8.632, 10.071, 22.624], [-8.632, 5.768, 22.624], [-11.563, 10.071, 22.624], [-11.563, 5.768, 22.624], [-7.166, 7.92, 22.624], [-7.166, 12.223, 22.624], [-10.097, 7.92, 22.624], [-10.097, 12.223, 22.624], [-13.029, 7.92, 22.624], [-13.029, 12.223, 22.624]]}, "structure_relaxed_by_DFT": {"cell_angstrom": [[0.0, 8.606, 0.0], [-8.795, 0.0, 0.0], [0.0, 0.0, 28.124]], "elements": ["O", "O", "O", "O", "O", "O", "Ge", "Ge", "Ge", "Ge", "Ge", "Ge", "O", "O", "O", "O", "O", "O", "O", "O", "O", "O", "O", "O", "Ge", "Ge", "Ge", "Ge", "Ge", "Ge", "O", "O", "O", "O", "O", "O", "O", "O", "O", "O", "O", "O", "Ge", "Ge", "Ge", "Ge", "Ge", "Ge", "O", "O", "O", "O", "O", "O", "O", "O", "O", "O", "O", "O", "Ge", "Ge", "Ge", "Ge", "Ge", "Ge", "O", "O", "O", "O", "O", "O", "Pd", "Pd", "Pd", "Pd", "Pd", "Pd", "Cu", "Cu", "Cu", "Cu", "Cu", "Cu", "Pd", "Pd", "Pd", "Pd", "Pd", "Pd", "Cu", "Cu", "Cu", "Cu", "Cu", "Cu", "Pd", "Pd", "Pd", "Pd", "Pd", "Pd", "Cu", "Cu", "Cu", "Cu", "Cu", "Cu", "Pd", "Pd", "Pd", "Pd", "Pd", "Pd", "Cu", "Cu", "Cu", "Cu", "Cu", "Cu"], "positions_angstrom": [[-2.808, 8.596, 5.5], [-7.205, 8.596, 5.5], [-2.808, 2.859, 5.5], [-7.205, 2.859, 5.5], [-2.808, 5.728, 5.5], [-7.205, 5.728, 5.5], [-2.289, 1.425, 6.474], [-6.687, 1.425, 6.474], [-2.289, 4.294, 6.474], [-6.687, 4.294, 6.474], [-2.289, 7.162, 6.474], [-6.687, 7.162, 6.474], [-1.214, 8.606, 7.255], [-5.612, 8.606, 7.255], [-1.214, 2.868, 7.255], [-5.612, 2.868, 7.255], [-1.214, 5.737, 7.255], [-5.612, 5.737, 7.255], [-3.49, 1.433, 7.864], [-7.887, 1.433, 7.864], [-3.49, 4.301, 7.864], [-7.887, 4.301, 7.864], [-3.49, 7.17, 7.864], [-7.887, 7.17, 7.864], [-0.013, 8.605, 8.679], [-4.41, 8.605, 8.679], [-0.013, 2.868, 8.679], [-4.41, 2.868, 8.679], [-0.013, 5.736, 8.679], [-4.41, 5.736, 8.679], [-0.854, 1.434, 9.542], [-5.252, 1.434, 9.542], [-0.854, 4.303, 9.542], [-5.252, 4.303, 9.542], [-0.854, 7.172, 9.542], [-5.252, 7.172, 9.542], [-3.067, -0.004, 10.053], [-7.469, 0.001, 10.069], [-3.068, 2.87, 10.053], [-7.469, 2.866, 10.068], [-3.073, 5.737, 10.061], [-7.467, 5.737, 10.063], [-2.199, 1.433, 10.886], [-6.604, 1.434, 10.907], [-2.203, 4.302, 10.894], [-6.599, 4.302, 10.902], [-2.202, 7.171, 10.895], [-6.599, 7.172, 10.904], [-1.281, -0.001, 11.708], [-5.683, 0.009, 11.727], [-1.282, 2.868, 11.705], [-5.683, 2.859, 11.725], [-1.285, 5.736, 11.705], [-5.678, 5.737, 11.716], [-3.408, 1.434, 12.312], [-7.813, 1.434, 12.38], [-3.402, 4.3, 12.351], [-7.806, 4.301, 12.349], [-3.402, 7.172, 12.351], [-7.806, 7.172, 12.353], [-0.087, -0.003, 13.109], [-4.438, -0.002, 13.084], [-0.085, 2.87, 13.102], [-4.439, 2.87, 13.081], [-0.066, 5.736, 13.079], [-4.476, 5.737, 13.114], [-0.754, 1.437, 14.05], [-4.961, 1.436, 14.105], [-0.701, 4.312, 14.046], [-5.104, 4.279, 14.041], [-0.707, 7.157, 14.048], [-5.101, 7.195, 14.045], [-5.723, 7.864, 16.228], [-5.72, 12.275, 16.225], [-8.615, 7.897, 16.232], [-8.62, 12.243, 16.231], [-11.574, 7.933, 16.242], [-11.572, 12.207, 16.241], [-7.15, 10.071, 16.222], [-7.189, 5.765, 16.26], [-10.106, 10.067, 16.081], [-10.164, 5.77, 16.25], [-13.06, 10.068, 16.148], [-12.956, 5.768, 16.275], [-5.688, 10.07, 18.297], [-5.703, 5.767, 18.325], [-8.66, 10.07, 18.269], [-8.645, 5.767, 18.324], [-11.56, 10.07, 18.236], [-11.56, 5.767, 18.346], [-7.168, 7.935, 18.296], [-7.168, 12.206, 18.293], [-10.099, 7.921, 18.304], [-10.099, 12.22, 18.305], [-13.04, 7.922, 18.302], [-13.04, 12.218, 18.3], [-5.704, 7.919, 20.394], [-5.704, 12.222, 20.394], [-8.636, 7.919, 20.394], [-8.636, 12.222, 20.394], [-11.568, 7.919, 20.394], [-11.568, 12.222, 20.394], [-7.17, 10.071, 20.394], [-7.17, 5.768, 20.394], [-10.102, 10.071, 20.394], [-10.102, 5.768, 20.394], [-13.034, 10.071, 20.394], [-13.034, 5.768, 20.394], [-5.704, 10.071, 22.491], [-5.704, 5.768, 22.491], [-8.636, 10.071, 22.491], [-8.636, 5.768, 22.491], [-11.568, 10.071, 22.491], [-11.568, 5.768, 22.491], [-7.17, 7.919, 22.491], [-7.17, 12.222, 22.491], [-10.102, 7.919, 22.491], [-10.102, 12.222, 22.491], [-13.034, 7.919, 22.491], [-13.034, 12.222, 22.491]]}, "notes_on_the_results": {"known_limit": "The size of a negative barrier is unsure. Such a value says only that this method finds no barrier, with r²SCAN+rVV10's Fermi level above even HSE06's bulk conduction edge. Electrons can then enter the ceramic and bend its bands over 1 to 3 nm, so the value depends on the depth at which it's read, which here is the middle of a thin slab. On TiO₂ and titanates, and less so on NaTaO₃ and WO₃, a negative value may come more from the line-up than from bending, as it depends on which atoms place the edge. Which atoms place the edge correctly wasn't established."}, "run_times": ["search of a film's placings with PET-MAD (120 atoms): 64 s on 16 vCPUs (AMD EPYC).", "r²SCAN+rVV10 relaxation of a slab, 5 runs (48 to 120 atoms): 78 to 626 s each on 16 vCPUs (AMD EPYC, Intel Xeon).", "r²SCAN+rVV10 levels of a slab (120 atoms): 137 s on 16 vCPUs (AMD EPYC)."]}